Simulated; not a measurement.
{"formula": "Y5Ga2Te", "space_group": "I4/mcm", "property": "orbital make-up of the electronic states", "method": {"name": "r²SCAN, with Löwdin's projections of the states", "program": "our DFT code", "known_error": "In our tests on 61 crystals, our DFT code and VASP agreed within 0.05 eV on a centre and 1 point on a share nine times in ten, but another choice of orbitals often changes a share by 10 to 60% of itself, and typically moves a centre by 0.1 eV, or by 0.3 for an early metal's d and 0.7 for a metal's p."}, "notes": ["Our DFT code projects the states on free atoms' orbitals, made orthogonal by Löwdin's method, and our own script averages over energy, so counts and shares are approximate.", "A shell's centre is the mean energy of the middle 80% of its filled states, over all its element's atoms, and its marks are the means around their 10% and 90% points. Its count includes its share of the bonds, so a formally empty shell has one too.", "Energies are from the Fermi level, and states are counted down to −17 eV. A shell may have gaps between its marks, so its centre is a mean and needn't be a level. Weight in a distant band can pull a mark far out, and the centre too.", "Densities of states are of both spins, and are converged to about 5%, except beside narrow peaks and in dips. Those at the Fermi level are averaged over about 0.1 eV, so beside a steep edge they take in its tail.", "The rest of the states lies in shells that aren't named, such as most elements' outer s, or in no orbital, as between the atoms. Most metals' empty p shells aren't projected on, so their neighbours' counts and shares take in part of that weight.", "The d shell of Y is wide enough to take in part of the neighbours' states, so its weight in the filled states and at the Fermi level can be too high.", "These states are calculated without spin–orbit coupling, which would split Te 5p.", "The remaining notes are on the crystal's structure and ground state.", "r²SCAN can give a metal moments that are too large, or that the real one lacks, and can choose the wrong order."], "structure": {"cell": {"a": 7.747, "c": 14.178}, "sites": [["Y", "4c", 0, 0, 0], ["Y", "16l", 0.1644, 0.6644, 0.1424], ["Ga", "8h", 0.3718, 0.8718, 0], ["Te", "4a", 0, 0, 0.25]], "relaxed_in": "r²SCAN", "starting_structure": "a calculated one from the Alexandria database"}, "values": {"filled_shells": {"Y 4d": {"electrons_per_atom": 2.1, "centre_eV": -1.6, "lower_mark_eV": -5.4, "upper_mark_eV": -0.2}, "Ga 4s": {"electrons_per_atom": 1.1, "centre_eV": -6.23, "lower_mark_eV": -7.4, "upper_mark_eV": -4.0}, "Ga 4p": {"electrons_per_atom": 2.5, "centre_eV": -1.63, "lower_mark_eV": -4.1, "upper_mark_eV": -0.6}, "Te 5s": {"electrons_per_atom": 1.6, "centre_eV": -12.61, "lower_mark_eV": -12.7, "upper_mark_eV": -11.8}, "Te 5p": {"electrons_per_atom": 4.4, "centre_eV": -4.49, "lower_mark_eV": -5.0, "upper_mark_eV": -3.1}}, "states_at_the_fermi_level_per_eV_per_atom": 0.7, "mean_states_per_eV_per_atom_in_ranges_from_the_fermi_level": {"−1.5 to 0 eV": 0.83, "−0.3 to 0 eV": 0.94, "0 to 0.3 eV": 0.65, "0 to 1.5 eV": 0.77}, "shares_at_the_fermi_level_percent": {"Y 4d": 82, "Ga 4p": 8, "Te 5p": 1, "the rest": 9}, "states_at_the_fermi_level_per_eV_per_atom_of_its_element": {"Y 4d": 0.91, "Ga 4s": 0.011, "Ga 4p": 0.22, "Te 5s": 0.02, "Te 5p": 0.049}}, "ground_state": {"method": "r²SCAN", "program": "our DFT code", "energy_above_hull_meV_per_atom": 41, "magnetic_order": "ferromagnetic"}, "notes_on_the_results": {"notes": ["Within 1.5 eV of the Fermi level the density of states, per eV and atom and averaged over about 0.1 eV, is highest (1.16) at +0.60 eV. It stays above half of that from −1.53 to +1.08 eV, which reaches beyond those 1.5 eV. Within 1.5 eV of the Fermi level it is lowest (0.49) at +1.35 eV."]}, "run_times": {"this_property": ["Our DFT code, r²SCAN single point with density of states (16 atoms, 6×6×6 k-mesh, 10×10×10 k-mesh for the density of states, spin-polarised): 60 s on 16 vCPUs (AMD EPYC)."]}}